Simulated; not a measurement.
{"formula": "Mg2TeS4", "space_group": "Fdd2", "property": "orbital make-up of the electronic states", "method": {"name": "r²SCAN, with Löwdin's projections of the states", "program": "our DFT code", "known_error": "In our tests on 61 crystals, our DFT code and VASP agreed within 0.05 eV on a centre and 1 point on a share nine times in ten, but another choice of orbitals often changes a share by 10 to 60% of itself, and typically moves a centre by 0.1 eV, or by 0.3 for an early metal's d and 0.7 for a metal's p."}, "notes": ["Our DFT code projects the states on free atoms' orbitals, made orthogonal by Löwdin's method, and our own script averages over energy, so counts and shares are approximate.", "A shell's centre is the mean energy of the middle 80% of its filled states, over all its element's atoms, and its marks are the means around their 10% and 90% points. Its count includes its share of the bonds, so a formally empty shell has one too.", "Energies are from the valence-band top, and states are counted down to −17 eV. A shell may have gaps between its marks, so its centre is a mean and needn't be a level. Weight in a distant band can pull a mark far out, and the centre too.", "The shares of the highest filled and the lowest empty state are means over any states that are degenerate with them. Those within 0.3 eV can differ, since a flatter band nearby can outweigh that state.", "The rest of the states lies in shells that aren't named, such as most elements' outer s, or in no orbital, as between the atoms. Most metals' empty p shells aren't projected on, so their neighbours' counts and shares take in part of that weight.", "These states are calculated without spin–orbit coupling, which would split Te 5p.", "The remaining notes are on the crystal's structure and ground state.", "The gap in r²SCAN is typically 20 to 30% too narrow, by our tests.", "With spin–orbit coupling a gap in r²SCAN is usually too narrow, so it needn't be nearer the real one than the gap without."], "structure": {"cell": {"a": 12.278, "b": 13.174, "c": 7.473}, "sites": [["Mg", "16b", 0.026, 0.245, 0], ["Te", "8a", 0, 0, 0.2184], ["S", "16b", 0.1126, 0.3324, 0.2686], ["S", "16b", 0.122, 0.3379, 0.7459]], "relaxed_in": "r²SCAN", "starting_structure": "a calculated one from the Alexandria database"}, "values": {"filled_shells": {"Te 5s": {"electrons_per_atom": 1.9, "centre_eV": -11.46, "lower_mark_eV": -15.0, "upper_mark_eV": -1.7}, "Te 5p": {"electrons_per_atom": 3.0, "centre_eV": null, "lower_mark_eV": null, "upper_mark_eV": -2.9}, "S 3p": {"electrons_per_atom": 5.0, "centre_eV": -2.66, "lower_mark_eV": -5.3, "upper_mark_eV": -1.1}}, "shares_within_0.3_eV_of_the_valence_band_top_percent": {"S 3p": 78, "Te 5s": 17, "Te 5p": 2, "the rest": 3}, "shares_within_0.3_eV_of_the_conduction_band_bottom_percent": {"Te 5p": 46, "S 3p": 38, "Te 5s": 2, "the rest": 14}, "shares_of_the_highest_filled_state_percent": {"S 3p": 78, "Te 5s": 18, "Te 5p": 1, "the rest": 3}, "shares_of_the_lowest_empty_state_percent": {"Te 5p": 50, "S 3p": 33, "Te 5s": 1, "the rest": 16}}, "ground_state": {"method": "r²SCAN", "program": "our DFT code", "energy_above_hull_meV_per_atom": 92, "magnetic_order": "none"}, "notes_on_the_results": {"notes": ["Part of Te 5p lies far down, among the s bands, which pull its lower mark down to −12.8 eV, and can pull its centre too, which comes out at −5.91 eV, so neither is given as a value."]}, "run_times": {"this_property": ["Our DFT code, r²SCAN single point with density of states (14 atoms, 5×5×5 k-mesh, 10×10×10 k-mesh for the density of states): 40 s on 16 vCPUs (AMD EPYC)."]}}